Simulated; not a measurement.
{"formula": "Ni3RuGa4", "space_group": "P4/mmm", "property": "optical response and colour of a metal", "method": {"name": "r²SCAN", "program": "dft", "known_error": "In our tests on 21 metals, its reflectance near 633 nm missed the measured one by 4 percentage points in the median, but by 19 to 28 in copper, TiN and AuAl₂, and in an earlier test by 38 in VN."}, "notes": ["The spectrum is that of independent particles, without local fields or spin–orbit coupling. The free electrons' damping isn't calculated, but taken as 0.1 eV. The transitions between bands are smeared by 0.1 eV, and their lifetimes, which would smooth peaks and dips, are left out.", "A reflectance is a flat surface's at normal incidence, and the colour is that of its mirror reflection in daylight. They and ε are means over polarisations. The film is free-standing and has that mean ε, and the sunlight is AM1.5G. The sphere is far smaller than the wavelength, and a value for a range is a mean over photon energy.", "The lowest plasmon is taken as the first energy at which ε₁ rises through zero with an ε₂ under 2, or under 5 if that zero is sharp. The strongest peak of energy loss can lie far higher. Over 8 eV ε₁ often grazes zero, so the plasmon can be many eV wide, and another zero could have counted. Its energy hasn't been tested against measurement."], "structure": {"cell": {"a": 2.995, "c": 11.033}, "sites": [["Ni", "1a", 0, 0, 0], ["Ni", "2g", 0, 0, 0.2407], ["Ru", "1b", 0, 0, 0.5], ["Ga", "2h", 0.5, 0.5, 0.122], ["Ga", "2h", 0.5, 0.5, 0.3695]], "relaxed_in": "r²SCAN", "starting_structure": "a calculated one from the Alexandria database"}, "values": {"unscreened_plasma_energy_of_free_electrons_eV": 5.38, "least_unscreened_plasma_energy_over_polarisations_eV": 3.59, "polarisation_of_plasmon_and_onset": "across c", "lowest_plasmon_eV": 18.9, "interband_onset_eV": null, "reflectance_percent": {"450 nm": 39, "550 nm": 50, "633 nm": 54, "650 nm": 54}, "permittivity_at_633_nm": {"ε1": -2.2, "ε2": 16}, "interband_ε2": {"0.5 eV": 45, "0.75 eV": 31, "1 eV": 28, "1.25 eV": 16, "1.5 eV": 15, "2 eV": 16, "3 eV": 9.4, "5 eV": 9.9}, "plasmonic_quality_−ε1/ε2_at_633_nm": 0.14, "colour_CIELAB": {"L*": 76, "a*": 0, "b*": 11, "C*": 11}, "sunlight_absorbed_by_an_opaque_piece_percent": 42, "daylight_through_a_10_nm_film_percent": 33, "width_of_hyperbolic_range_eV": 0.0, "absorption_of_a_small_sphere_in_water_um2_per_um3": {"400 to 700 nm": 20, "700 to 1350 nm": 6.9}, "mean_interband_ε2_from_800_to_2500_nm": 26}, "ground_state": {"method": "r²SCAN", "program": "dft", "energy_above_hull_meV_per_atom": 44, "magnetic_order": "none"}, "notes_on_the_results": {"notes": ["The free electrons' plasma energy is 5.38 eV (6.1 across c and 3.6 along c). The plasmon is given for light polarised across c, where the crystal conducts best. That polarisation's ε₁ first rises through zero at 2.80 eV, but with an ε₂ of 9.1 that is too damped to count as a plasmon. The lowest zero that is sharp, or has little loss, is the plasmon at 18.90 eV.", "Up to 8 eV, the mean ε₂ of the transitions between bands has a local peak of 13 at 5.4 eV. For light polarised across c, the ε₂ of the transitions between bands is already over 1 at 0.3 eV, the lowest energy that is looked at, so no onset is given. A clear window, in which it stays under 1 just above the plasmon, is looked for only where the plasmon lies under 5 eV.", "At 633 nm, by axis, ε is −5.2 + 17i across c and 3.7 + 16i along c. Depending on the polarisation, it reflects 58% across c and 46% along c, a contrast of 11 points by the unrounded values.", "Between 0.5 and 5 eV, a small sphere of it in water absorbs with its most prominent peak at 3.24 eV, where its cross-section for each volume is 30 μm² per μm³ and ε is 0.28 + 8.2i for the polarisation that absorbs most. The sphere's plasmon needs ε₁ near −3.5 and a small ε₂.", "From 1.55 eV to 2.80 eV, ε₁ is negative for one polarisation and positive for another, and that is the widest of several such stretches. But to count as hyperbolic it has to be larger in size than ε₂ in both, and no such range is 0.05 eV wide. Within that stretch it comes nearest at 1.76 eV, where ε is −5.9 + 19i across c and 4.3 + 13i along c."]}, "run_times": {"this_property": ["r²SCAN single point with independent-particle optics (8 atoms, 600 k-points, 300-point k-mesh for the optics, 116 bands, k·p interpolation between the k-points): 80 s on 4 vCPUs (AMD EPYC)."]}}